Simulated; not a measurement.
{"formula": "Pd6SnAs", "space_group": "P4/mmm", "property": "Bader charges", "method": {"name": "r²SCAN, with Bader's analysis of the density", "program": "our DFT code", "known_error": "In our tests on over 100 crystals, our DFT code's and VASP's mean charges of an element differed by 0.01 e in the median, and by about 0.3 e at most, in perchlorates, where our DFT code's match a calculation with all the electrons."}, "notes": ["Sites are numbered by element in the order of the structure's list, and are given only where an element's atoms differ by 0.05 e or more.", "A Bader charge is not an oxidation state: in a salt it's usually smaller, and in an alloy it also counts how the atoms share the space.", "Our own script averages the atoms' charges, and gives any maximum of the density on a bond between two like atoms of a non-metal or metalloid to those atoms.", "Electrons between the atoms, as in an electride, count as an atom's unless the density has a maximum there.", "The values leave out spin–orbit coupling."], "values": {"mean_charges_e": {"Pd": -0.17, "Sn": 0.88, "As": 0.14}, "charges_of_unlike_sites_e": {"Pd1": -0.28, "Pd2": -0.06, "Pd3": -0.17}, "mean_basin_volumes_Å3": {"Pd": 15.6, "Sn": 15.4, "As": 15.6}}, "structure": {"cell": {"a": 3.969, "c": 7.914}, "sites": [["Pd", "1a", 0, 0, 0], ["Pd", "1b", 0, 0, 0.5], ["Pd", "4i", 0, 0.5, 0.2549], ["Sn", "1c", 0.5, 0.5, 0], ["As", "1d", 0.5, 0.5, 0.5]], "relaxed_in": "r²SCAN", "starting_structure": "a calculated one from the Alexandria database"}, "ground_state": {"method": "r²SCAN", "program": "our DFT code", "energy_above_hull_meV_per_atom": 105, "magnetic_order": "none"}, "run_times": {"this_property": ["Our DFT code, r²SCAN single point with Bader charges (8 atoms, 810 k-points): 15 s on 4 vCPUs (AMD EPYC)."]}}